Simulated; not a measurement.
{"formula": "C18H14I2N2O2", "space_group": "P-1", "property": "orbital make-up of the electronic states", "method": {"name": "r²SCAN+rVV10, with Löwdin's projections of the states", "program": "our DFT code", "known_error": "In our tests on 61 crystals, our DFT code and VASP agreed within 0.05 eV on a centre and 1 point on a share nine times in ten, but another choice of orbitals often changes a share by 10 to 60% of itself, and typically moves a centre by 0.1 eV, or by 0.3 for an early metal's d and 0.7 for a metal's p."}, "notes": ["Our DFT code projects the states on free atoms' orbitals, made orthogonal by Löwdin's method, and our own script averages over energy, so counts and shares are approximate.", "A shell's centre is the mean energy of the middle 80% of its filled states, over all its element's atoms, and its marks are the means around their 10% and 90% points. Its count includes its share of the bonds, so a formally empty shell has one too.", "Energies are from the valence-band top, and states are counted down to −12 eV. A shell may have gaps between its marks, so its centre is a mean and needn't be a level. Weight in a distant band can pull a mark far out, and the centre too.", "The shares of the highest filled and the lowest empty state are means over any states that are degenerate with them. Those within 0.3 eV can differ, since a flatter band nearby can outweigh that state.", "The rest of the states lies in shells that aren't named, such as most elements' outer s, or in no orbital, as between the atoms.", "These states are calculated without spin–orbit coupling, which would split I 5p."], "caution": "Some of these results are doubtful; see the notes after them.", "values": {"filled_shells": {"C 2p": {"electrons_per_atom": 2.7, "centre_eV": -5.44, "lower_mark_eV": -9.8, "upper_mark_eV": -1.6}, "H 1s": {"electrons_per_atom": 0.7, "centre_eV": -6.65, "lower_mark_eV": -10.6, "upper_mark_eV": -3.8}, "O 2p": {"electrons_per_atom": 4.6, "centre_eV": -4.93, "lower_mark_eV": -9.4, "upper_mark_eV": -1.3}, "N 2p": {"electrons_per_atom": 3.6, "centre_eV": -4.8, "lower_mark_eV": -10.5, "upper_mark_eV": -1.8}, "I 5p": {"electrons_per_atom": 4.9, "centre_eV": -2.09, "lower_mark_eV": -4.8, "upper_mark_eV": -0.8}}, "shares_within_0.3_eV_of_the_valence_band_top_percent": {"C 2p": 52, "I 5p": 28, "O 2p": 18, "the rest": 2}, "shares_within_0.3_eV_of_the_conduction_band_bottom_percent": {"C 2p": 77, "N 2p": 19, "the rest": 3}, "shares_of_the_highest_filled_state_percent": {"C 2p": 50, "I 5p": 29, "O 2p": 19, "the rest": 1}, "shares_of_the_lowest_empty_state_percent": {"C 2p": 75, "N 2p": 21, "the rest": 3}}, "structure": {"cell": {"a": 9.167, "b": 10.327, "c": 10.818, "alpha": 73, "beta": 69.93, "gamma": 64.32}, "sites": [["C", "2i", 0.0052, 0.2541, 0.2273], ["C", "2i", 0.0275, 0.6186, 0.7293], ["C", "2i", 0.0639, 0.4686, 0.1898], ["C", "2i", 0.0726, 0.8554, 0.2052], ["C", "2i", 0.1108, 0.8853, 0.3047], ["C", "2i", 0.1274, 0.217, 0.1116], ["C", "2i", 0.1532, 0.5827, 0.606], ["C", "2i", 0.183, 0.4233, 0.0759], ["C", "2i", 0.183, 0.4733, 0.546], ["C", "2i", 0.1986, 0.8046, 0.0926], ["C", "2i", 0.2732, 0.8688, 0.2925], ["C", "2i", 0.3156, 0.4296, 0.4281], ["C", "2i", 0.3314, 0.3128, 0.3773], ["C", "2i", 0.3619, 0.7877, 0.0828], ["C", "2i", 0.4022, 0.8187, 0.1816], ["C", "2i", 0.4354, 0.4935, 0.3631], ["C", "2i", 0.4404, 0.5598, 0.7462], ["C", "2i", 0.461, 0.266, 0.2682], ["H", "2i", 0.0129, 0.9232, 0.3916], ["H", "2i", 0.043, 0.5709, 0.2138], ["H", "2i", 0.0643, 0.8158, 0.7158], ["H", "2i", 0.1065, 0.4072, 0.5885], ["H", "2i", 0.1547, 0.1188, 0.0763], ["H", "2i", 0.2265, 0.6515, 0.5621], ["H", "2i", 0.2561, 0.4888, 0.0135], ["H", "2i", 0.2614, 0.7395, 0.9238], ["H", "2i", 0.244, 0.2575, 0.4242], ["H", "2i", 0.3579, 0.241, 0.9084], ["H", "2i", 0.3468, 0.5111, 0.7968], ["H", "2i", 0.434, 0.5833, 0.3964], ["H", "2i", 0.4605, 0.747, -0.0027], ["H", "2i", 0.4753, 0.1742, 0.2293], ["O", "2i", 0.1599, 0.7731, -0.0005], ["O", "2i", 0.4422, 0.2013, 0.824], ["N", "2i", 0.2165, 0.2993, 0.037], ["N", "2i", 0.4256, 0.6718, 0.7942], ["I", "2i", 0.175, 0.1138, 0.7763], ["I", "2i", 0.3281, 0.9189, 0.4418]], "relaxed_in": "r²SCAN+rVV10", "starting_structure": "a measured one from the Crystallography Open Database"}, "ground_state": {"method": "r²SCAN+rVV10", "program": "our DFT code", "energy_above_hull_meV_per_atom": 285, "magnetic_order": "none"}, "notes_on_the_results": {"notes": ["What a shell has below the lowest energy that is counted, as in the 2s bands of N, O and F, is left out, so its count can be short. That limit may run through a band here, so the marks and centres of H 1s and N 2p may depend on it.", "The remaining notes are on the crystal's structure and ground state.", "Its volume ends 7% smaller than in the measured structure from which it began. The calculation leaves out thermal and zero-point expansion.", "In our tests on crystals of molecules, so narrow a gap in r²SCAN+rVV10 was typically 25 to 40% narrower than HSE06's, which may itself be too narrow."]}, "run_times": {"this_property": ["Our DFT code, r²SCAN+rVV10 single point with density of states (76 atoms, 36 k-points, 252-point k-mesh for the density of states): 11 min on 16 vCPUs (Intel Xeon)."]}}